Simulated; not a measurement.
{"formula": "Bi2TeO6", "space_group": "P2_1/c", "property": "infrared spectrum", "method": {"name": "r²SCAN, from the harmonic vibrations at Γ and the Born charges", "program": "dft", "known_error": "In our tests of r²SCAN on 200 measured infrared and Raman lines of 41 crystals, half of the frequencies were within 1.6% and nine in ten within 7%, soft ones worst, but no intensity was compared with a measurement."}, "notes": ["By symmetry, the optical modes are 12Ag + 12Bg, seen in Raman spectra alone; and 14Au + 13Bu, seen in infrared spectra alone.", "Only a few kinds of bond are examined in naming a mode's motion, so it may also stretch others.", "The lines are at their harmonic, transverse frequencies. Stability away from Γ wasn't calculated. Intensities are areas, averaged over directions and for a mole of the formula as it's written. A relative one has the largest as 100, and is null where symmetry forbids the line. Brackets give the direction of the field that is absorbed. Only the main shares of the kinetic energy are given.", "The values leave out spin–orbit coupling.", "The remaining notes are on the crystal's structure and ground state.", "With spin–orbit coupling a gap in r²SCAN is usually too narrow, so it needn't be nearer the real one than the gap without."], "caution": "The crystal's structure or ground state is in some doubt; see the notes after the results.", "values": {"infrared_active_lines": 27, "strongest_line_cm-1": 460, "its_intensity_km_per_mol": 902, "total_intensity_km_per_mol": 7090, "highest_polar_longitudinal_frequency_cm-1": 702, "lines": [{"frequency_cm-1": 39, "symmetry": "Ag", "relative_intensity": null, "raman_active": true, "kinetic_energy": "Bi 84%, O 16%"}, {"frequency_cm-1": 49, "symmetry": "Au (∥ b)", "relative_intensity": 1, "raman_active": false, "kinetic_energy": "Bi 73%, Te 17%"}, {"frequency_cm-1": 59, "symmetry": "Au (∥ b)", "relative_intensity": 0, "raman_active": false, "kinetic_energy": "Bi 84%"}, {"frequency_cm-1": 77, "symmetry": "Bg", "relative_intensity": null, "raman_active": true, "kinetic_energy": "Bi 86%"}, {"frequency_cm-1": 82, "symmetry": "Bu (⊥ b)", "relative_intensity": 2, "raman_active": false, "kinetic_energy": "Bi 74%, Te 20%"}, {"frequency_cm-1": 85, "symmetry": "Ag", "relative_intensity": null, "raman_active": true, "kinetic_energy": "Bi 93%"}, {"frequency_cm-1": 98, "symmetry": "Bg", "relative_intensity": null, "raman_active": true, "kinetic_energy": "Bi 85%, O 15%"}, {"frequency_cm-1": 110, "symmetry": "Ag", "relative_intensity": null, "raman_active": true, "kinetic_energy": "Bi 93%"}, {"frequency_cm-1": 114, "symmetry": "Bu (⊥ b)", "relative_intensity": 8, "raman_active": false, "kinetic_energy": "Te 41%, O 35%, Bi 23%", "motion": "shifts TeO₆ groups"}, {"frequency_cm-1": 117, "symmetry": "Bg", "relative_intensity": null, "raman_active": true, "kinetic_energy": "Bi 88%"}, {"frequency_cm-1": 128, "symmetry": "Au (∥ b)", "relative_intensity": 26, "raman_active": false, "kinetic_energy": "Te 47%, Bi 30%, O 23%", "motion": "shifts TeO₆ groups"}, {"frequency_cm-1": 141, "symmetry": "Bg", "relative_intensity": null, "raman_active": true, "kinetic_energy": "O 77%, Bi 23%", "motion": "turns TeO₆ groups"}, {"frequency_cm-1": 156, "symmetry": "Au (∥ b)", "relative_intensity": 0, "raman_active": false, "kinetic_energy": "O 50%, Te 27%, Bi 23%", "motion": "shifts TeO₆ groups"}, {"frequency_cm-1": 162, "symmetry": "Bu (⊥ b)", "relative_intensity": 37, "raman_active": false, "kinetic_energy": "O 37%, Bi 32%, Te 31%", "motion": "shifts TeO₆ groups"}, {"frequency_cm-1": 164, "symmetry": "Ag", "relative_intensity": null, "raman_active": true, "kinetic_energy": "O 90%", "motion": "turns TeO₆ groups"}, {"frequency_cm-1": 171, "symmetry": "Au (∥ b)", "relative_intensity": 0, "raman_active": false, "kinetic_energy": "Te 60%, O 31%", "motion": "shifts TeO₆ groups"}, {"frequency_cm-1": 181, "symmetry": "Bu (⊥ b)", "relative_intensity": 41, "raman_active": false, "kinetic_energy": "Te 43%, O 29%, Bi 28%", "motion": "shifts TeO₆ groups"}, {"frequency_cm-1": 261, "symmetry": "Ag", "relative_intensity": null, "raman_active": true, "kinetic_energy": "O 92%", "motion": "turns TeO₆ groups"}, {"frequency_cm-1": 261, "symmetry": "Bu (⊥ b)", "relative_intensity": 35, "raman_active": false, "kinetic_energy": "O 94%", "motion": "bends TeO₆ groups"}, {"frequency_cm-1": 265, "symmetry": "Au (∥ b)", "relative_intensity": 6, "raman_active": false, "kinetic_energy": "O 87%", "motion": "bends TeO₆ groups"}, {"frequency_cm-1": 273, "symmetry": "Bg", "relative_intensity": null, "raman_active": true, "kinetic_energy": "O 96%", "motion": "turns TeO₆ groups"}, {"frequency_cm-1": 284, "symmetry": "Ag", "relative_intensity": null, "raman_active": true, "kinetic_energy": "O 93%", "motion": "turns TeO₆ groups"}, {"frequency_cm-1": 293, "symmetry": "Bu (⊥ b)", "relative_intensity": 28, "raman_active": false, "kinetic_energy": "O 80%, Te 18%", "motion": "bends TeO₆ groups"}, {"frequency_cm-1": 306, "symmetry": "Au (∥ b)", "relative_intensity": 0, "raman_active": false, "kinetic_energy": "O 91%", "motion": "bends TeO₆ groups"}, {"frequency_cm-1": 333, "symmetry": "Au (∥ b)", "relative_intensity": 8, "raman_active": false, "kinetic_energy": "O 56%, Te 41%", "motion": "bends TeO₆ groups"}, {"frequency_cm-1": 339, "symmetry": "Bg", "relative_intensity": null, "raman_active": true, "kinetic_energy": "O 93%", "motion": "turns TeO₆ groups"}, {"frequency_cm-1": 340, "symmetry": "Bu (⊥ b)", "relative_intensity": 79, "raman_active": false, "kinetic_energy": "O 58%, Te 41%", "motion": "bends TeO₆ groups"}, {"frequency_cm-1": 404, "symmetry": "Bu (⊥ b)", "relative_intensity": 80, "raman_active": false, "kinetic_energy": "O 91%", "motion": "bends TeO₆ groups"}, {"frequency_cm-1": 404, "symmetry": "Ag", "relative_intensity": null, "raman_active": true, "kinetic_energy": "O 98%", "motion": "bends TeO₆ groups"}, {"frequency_cm-1": 407, "symmetry": "Bg", "relative_intensity": null, "raman_active": true, "kinetic_energy": "O 99%", "motion": "bends TeO₆ groups"}, {"frequency_cm-1": 439, "symmetry": "Au (∥ b)", "relative_intensity": 2, "raman_active": false, "kinetic_energy": "O 94%", "motion": "bends TeO₆ groups"}, {"frequency_cm-1": 458, "symmetry": "Bg", "relative_intensity": null, "raman_active": true, "kinetic_energy": "O 99%", "motion": "bends TeO₆ groups"}, {"frequency_cm-1": 460, "symmetry": "Au (∥ b)", "relative_intensity": 100, "raman_active": false, "kinetic_energy": "O 84%", "motion": "bends TeO₆ groups"}, {"frequency_cm-1": 460, "symmetry": "Ag", "relative_intensity": null, "raman_active": true, "kinetic_energy": "O 99%", "motion": "bends TeO₆ groups"}, {"frequency_cm-1": 473, "symmetry": "Bu (⊥ b)", "relative_intensity": 68, "raman_active": false, "kinetic_energy": "O 84%", "motion": "bends TeO₆ groups"}, {"frequency_cm-1": 491, "symmetry": "Ag", "relative_intensity": null, "raman_active": true, "kinetic_energy": "O 99%", "motion": "bends TeO₆ groups"}, {"frequency_cm-1": 500, "symmetry": "Bu (⊥ b)", "relative_intensity": 47, "raman_active": false, "kinetic_energy": "O 85%", "motion": "bends TeO₆ groups"}, {"frequency_cm-1": 519, "symmetry": "Au (∥ b)", "relative_intensity": 20, "raman_active": false, "kinetic_energy": "O 86%", "motion": "bends TeO₆ groups"}, {"frequency_cm-1": 539, "symmetry": "Bg", "relative_intensity": null, "raman_active": true, "kinetic_energy": "O 97%", "motion": "bends TeO₆ groups"}, {"frequency_cm-1": 553, "symmetry": "Ag", "relative_intensity": null, "raman_active": true, "kinetic_energy": "O 100%", "motion": "stretches Te–O antisymmetrically"}, {"frequency_cm-1": 560, "symmetry": "Bg", "relative_intensity": null, "raman_active": true, "kinetic_energy": "O 100%", "motion": "stretches Te–O antisymmetrically"}, {"frequency_cm-1": 573, "symmetry": "Ag", "relative_intensity": null, "raman_active": true, "kinetic_energy": "O 100%", "motion": "stretches Te–O antisymmetrically"}, {"frequency_cm-1": 610, "symmetry": "Au (∥ b)", "relative_intensity": 54, "raman_active": false, "kinetic_energy": "O 91%", "motion": "stretches Te–O antisymmetrically"}, {"frequency_cm-1": 614, "symmetry": "Bu (⊥ b)", "relative_intensity": 67, "raman_active": false, "kinetic_energy": "O 89%", "motion": "stretches Te–O antisymmetrically"}, {"frequency_cm-1": 615, "symmetry": "Au (∥ b)", "relative_intensity": 1, "raman_active": false, "kinetic_energy": "O 90%", "motion": "stretches Te–O antisymmetrically"}, {"frequency_cm-1": 617, "symmetry": "Bu (⊥ b)", "relative_intensity": 55, "raman_active": false, "kinetic_energy": "O 90%", "motion": "stretches Te–O antisymmetrically"}, {"frequency_cm-1": 627, "symmetry": "Bg", "relative_intensity": null, "raman_active": true, "kinetic_energy": "O 100%", "motion": "stretches Te–O antisymmetrically"}, {"frequency_cm-1": 649, "symmetry": "Bu (⊥ b)", "relative_intensity": 18, "raman_active": false, "kinetic_energy": "O 90%", "motion": "stretches Te–O antisymmetrically"}, {"frequency_cm-1": 680, "symmetry": "Au (∥ b)", "relative_intensity": 2, "raman_active": false, "kinetic_energy": "O 87%", "motion": "stretches Te–O antisymmetrically"}, {"frequency_cm-1": 690, "symmetry": "Bg", "relative_intensity": null, "raman_active": true, "kinetic_energy": "O 99%", "motion": "stretches Te–O symmetrically"}, {"frequency_cm-1": 691, "symmetry": "Ag", "relative_intensity": null, "raman_active": true, "kinetic_energy": "O 100%", "motion": "stretches Te–O symmetrically"}]}, "structure": {"cell": {"a": 5.453, "b": 6.813, "c": 9.426, "beta": 123.48}, "sites": [["Bi", "4e", 0.2901, 0.1055, 0.7693], ["Te", "2a", 0, 0, 0], ["O", "4e", 0.1354, 0.0913, 0.2248], ["O", "4e", 0.2648, 0.7799, 0.0977], ["O", "4e", 0.3117, 0.1455, 0.0067]], "relaxed_in": "r²SCAN", "starting_structure": "a calculated one from the Open Quantum Materials Database"}, "ground_state": {"method": "r²SCAN", "program": "dft", "energy_above_hull_meV_per_atom": 27, "magnetic_order": "none"}, "notes_on_the_results": {"notes": ["The Born charges, as means over directions and each element's atoms, are 4.03 for Bi, 4.90 for Te and −2.16 for O. A line's dipole needn't follow from the mean Born charges, since their principal values run from 2.87 to 4.88 for Bi, from 3.45 to 6.27 for Te and from −3.54 to −1.06 for O.", "The remaining notes are on the crystal's structure and ground state.", "The crystal's relaxation moved far from the starting structure.", "The crystal lies 27 meV per atom above another structure of this formula, one from our own calculations in space group P2_1/c too but with its atoms arranged differently.", "Another structure of this formula, one from the Materials Project in space group Cmce, lies 19 meV per atom below the crystal.", "Without spin–orbit coupling, a wide gap in r²SCAN of an oxide of Bi is typically within about 10% of the measured edge of absorption."]}, "run_times": {"this_property": ["r²SCAN DFPT Γ-point phonons, permittivity and Born charges with their ground state (18 atoms, 36 k-points, further k-points of its own for the field's response): 46 s on 16 vCPUs (AMD EPYC)."]}}